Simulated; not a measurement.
{"fragment": "Mo((CH3)3CN)2(CH3NCH2)(N(CH3)2)", "formula": "MoC12H29N4", "face": "Mo(110)", "about": "Part of a network of reactions for the thermal atomic layer deposition of Mo on itself. The slab was cut from the crystal at rev-vdW-DF2's lattice (a = 3.149 Å), and is 6.7 Å thick, with its lowest 50% of atoms held. In rev-vdW-DF2's tests of this slab with Cl, CO and an adatom, a finer k-mesh than the energies' moved an energy of adsorption by up to 0.03 eV (1.5%), a wider cell (where the site was the same) by 0.02 eV (0.8%), and more held layers by 0.02 eV (0.9%), where the percentages are of those energies' mean size. ", "method": "Plane-wave PAW DFT. rev-vdW-DF2 made the structures and vibrations, from starts that learned potentials proposed, and r²SCAN+rVV10, optB88-vdW and RPBE are single points on those structures. optB88-vdW is close kin to rev-vdW-DF2, so their agreement shows little, and RPBE has no dispersion, so it binds large fragments too weakly. A star marks what is adsorbed. Each fragment is alone in its cell on a clean face, where a film that grows is crowded and rough. Energies are electronic, with no zero-point energy unless they say so. The slab is Mo100, with its lowest 50 atoms held, in a cell of 1.75 nm² by 25 Å, with a dipole correction. Its k-mesh is 2×2 shifted for structures and 3×3 for energies, which are extrapolated from a Gaussian smearing of 0.2 eV. Each energy had a search for lower electronic states. rev-vdW-DF2's also tested for a magnet, and the other methods have spin only where it found one. Free molecules and solids were relaxed in rev-vdW-DF2 too, in cells and meshes of their own, and each method has one cutoff for them and the slab. Atoms count as bonded within 1.22 times the sum of their covalent radii plus 0.1 Å, and hollows of different stacking aren't told apart. Wavenumbers are with the slab held still, so by the reduced mass the stretch of a bond to one of its atoms is too low, by up to about half where that atom is much the lighter.", "search": "The learned potential PET-MAD relaxed 64 starts, which were made by docking it at random sites. It then tried 32 changes to the lowest. Another learned potential relaxed 96 more starts. DFT relaxed 4 of the proposed structures.", "known_errors": ["Against 9 binding energies of H, O and small molecules on Ru, Rh and Ir, derived from measurements, the mean absolute error was 0.33 eV (29% of the mean size) in rev-vdW-DF2, 0.49 (43%) in r²SCAN+rVV10, 0.33 (29%) in optB88-vdW and 0.29 (25%) in RPBE. In rev-vdW-DF2, all of them were too strong. RPBE's error is mostly that of NH₃ and two alkanes, which it binds too weakly or not at all. In rev-vdW-DF2, 7 differences between them of over 0.2 eV (0.61 on average) were 25% off, and 100% had the right sign. So rev-vdW-DF2 missed our pass mark (0.2 eV and 25%, with differences under 50% off and 85% right in sign). Trends between faces are barely tested. No measured case had a halogen, a precursor or a large ligand, or was on Mo or a compound.", "In all 26 whole reactions that were checked against tabulated enthalpies (of metal halides, carbonyls and RuO₄), all four methods put the way from the gaseous precursor to the film too far uphill, by a mean 1.6 to 1.9 eV a molecule (47% to 57% of the mean size). Their spread doesn't show this error, and how it's shared among the steps is unknown.", "A random 75 early fragments were searched again, about three times as hard and from another seed. In rev-vdW-DF2 that found a state over 0.1 eV lower (3% of a mean formation energy) in 6 of them, by at most 0.8 eV. The larger ones among them had had about 50 to 65 starts on PET-MAD, where later ones have 112."], "first_starts_that_became_something_else_on_PET-MAD": {"Mo((CH3)3CN)2(N(CH3)2)* + CH3NCH2*": 18, "Mo((CH3)3CN)(CH3NCH2)(N(CH3)2)* + (CH3)3CN*": 7, "Mo((CH3)3CN)2(CH3NCH2)* + N(CH3)2*": 7, "Mo(CH3NCH2)(N(CH3)2)* + 2 (CH3)3CN*": 2, "others": 2}, "formation_energy_eV": {"reaction": "Mo(solid) + 12 CH4(g) + 4 NH3(g) → Mo((CH3)3CN)2(CH3NCH2)(N(CH3)2)* + 15.5 H2(g)", "rev-vdW-DF2": 5.64, "r²SCAN+rVV10": 6.57, "optB88-vdW": 5.25, "RPBE": 12.01, "range": "6.76 eV, 92% of their mean size (1.32 eV without RPBE)", "signs": "agree"}, "in_rev-vdW-DF2": {"bonded": "Mo to 4 Mo; C to 3 Mo; H to 1 Mo; N to 1 Mo (×3)", "bonds_to_the_slab_Å": {"Mo1–Mo(s)": [2.65, 2.77, 2.83, 3.2], "C2–Mo(s)": [2.33, 2.42, 2.43], "H3–Mo(s)": [2.17], "N5–Mo(s)": [2.09], "N23–Mo(s)": [1.99], "N37–Mo(s)": [1.97]}, "own_bonds_Å": {"Mo1–N5": 2.45, "C2–N5": 1.45, "N5–C6": 1.47, "C10–C14": 1.54, "C14–C15": 1.53, "C14–C19": 1.53, "Mo1–N23": 1.98, "C14–N23": 1.48, "C24–C28": 1.54, "C28–C29": 1.54, "C28–C33": 1.54, "Mo1–N37": 2.03, "C28–N37": 1.48, "Mo1–N42": 2.01, "C38–N42": 1.45, "N42–C43": 1.45}, "bader_charge_e": -1.6, "bader_charges_e": {"Mo1": 1.33, "C2": -0.11, "N5": -1.05, "C6": 0.31, "C10": 0.01, "C14": 0.36, "C15": 0.01, "C19": 0.01, "N23": -1.12, "C24": 0.02, "C28": 0.36, "C29": 0.02, "C33": -0.01, "N37": -1.11, "C38": 0.34, "N42": -1.07, "C43": 0.34}, "work_function_eV": {"clean": 4.84, "with_it": 3.66}, "d_band_centre_of_the_bonded_atoms_when_clean_eV": -0.2, "largest_move_of_a_slab_atom_Å": 0.32, "wavenumbers_cm-1": "55 61 64 83 84 99 107 111 123 126 144 158 162 172 182 190 204 216 223 233 238 240 242 252 259 270 280 284 301 305 307 314 320 338 348 373 377 394 403 454 482 497 508 512 519 523 555 601 612 769 774 845 866 882 885 889 894 915 935 939 947 968 980 999 1004 1022 1035 1048 1073 1091 1095 1129 1134 1140 1148 1165 1172 1175 1179 1195 1212 1271 1291 1307 1318 1327 1348 1357 1369 1374 1377 1379 1391 1397 1398 1405 1412 1414 1416 1420 1423 1427 1433 1434 1440 1443 1446 1450 1459 2567 2682 2712 2747 2821 2830 2832 2834 2855 2872 2886 2901 2916 2944 2948 2952 2956 2963 2970 2979 3003 3020 3038 3042 3043 3047 3053 3060 3069", "poses_and_their_eV_above_it_on_the_structures_mesh": [["Mo to 4 Mo; C to 3 Mo; H to 1 Mo; N to 1 Mo (×3)", 0.0], ["Mo to 4 Mo; C to 3 Mo; H to 1 Mo; N to 1 Mo (×4)", 0.07], ["Mo to 4 Mo; C to 3 Mo; H to 1 Mo; N to 1 Mo (×4)", 0.09], ["Mo to 4 Mo; C to 3 Mo; H to 1 Mo; N to 1 Mo (×3); N to 2 Mo", 0.33]], "structure_Å": "Mo1 0.00 0.00 2.26; C2 1.74 -2.85 1.79; H3 0.73 -3.27 2.11; H4 2.53 -3.54 2.19; N5 1.94 -1.49 2.22; C6 3.13 -1.34 3.06; H7 3.45 -0.29 3.06; H8 2.94 -1.66 4.10; H9 3.98 -1.94 2.67; C10 1.80 1.43 4.63; H11 0.78 1.03 4.74; H12 2.51 0.60 4.70; H13 1.99 2.11 5.47; C14 1.94 2.20 3.29; C15 1.15 3.51 3.40; H16 1.21 4.07 2.44; H17 0.10 3.31 3.63; H18 1.57 4.16 4.18; C19 3.42 2.54 3.08; H20 3.87 2.95 4.00; H21 3.55 3.32 2.30; H22 4.02 1.67 2.77; N23 1.40 1.39 2.17; C24 -3.90 1.22 3.17; H25 -3.89 0.13 3.18; H26 -4.39 1.57 2.23; H27 -4.56 1.58 3.98; C28 -2.49 1.83 3.31; C29 -1.99 1.54 4.74; H30 -1.03 2.05 4.93; H31 -1.85 0.46 4.90; H32 -2.71 1.92 5.48; C33 -2.61 3.35 3.12; H34 -3.18 3.56 2.18; H35 -3.21 3.80 3.93; H36 -1.64 3.85 3.08; N37 -1.59 1.26 2.29; C38 -2.09 -1.97 3.43; H39 -2.03 -3.07 3.26; H40 -2.68 -1.54 2.60; H41 -2.66 -1.82 4.37; N42 -0.78 -1.37 3.50; C43 -0.03 -1.91 4.62; H44 0.13 -3.01 4.51; H45 -0.58 -1.76 5.57; H46 0.95 -1.43 4.72; Mo(s) -0.63 -1.20 -0.02; Mo(s) -1.50 1.30 0.32; Mo(s) 2.07 -1.23 0.15; Mo(s) 1.31 1.41 0.19; Mo(s) 0.30 -3.76 0.04; Mo(s) 3.07 -3.82 0.01"}, "run_times": ["a search for a fragment's poses with the learned potential PET-MAD (146 atoms): 583 s on 16 vCPUs (AMD EPYC).", "relaxations with a learned potential, and not DFT (146 atoms): 24 s on one shared H100.", "rev-vdW-DF2 relaxation of a slab, 5 runs (100 to 146 atoms): 112 to 653 s each on 16 vCPUs (AMD EPYC, Intel Xeon).", "rev-vdW-DF2 single point on a slab, with a search for lower electronic states, 4 runs (100 to 146 atoms): 64 to 770 s each on 16 vCPUs (AMD EPYC).", "r²SCAN+rVV10 single point on a slab, with a search for lower electronic states, 2 runs (100 to 146 atoms): 253 to 385 s each on 16 vCPUs (AMD EPYC).", "optB88-vdW single point on a slab, with a search for lower electronic states, 2 runs (100 to 146 atoms): 78 to 106 s each on 16 vCPUs (AMD EPYC).", "RPBE single point on a slab, with a search for lower electronic states, 2 runs (100 to 146 atoms): 63 to 100 s each on 16 vCPUs (AMD EPYC).", "rev-vdW-DF2 force constants of an adsorbate by finite differences in the DFT code, 8 runs (146 atoms): 1,000 to 1,641 s each on 16 vCPUs (AMD EPYC)."]}